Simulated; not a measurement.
{"formula": "Y3Pd2Ga9", "space_group": "Immm", "property": "relaxed structure and formation energy", "method": {"name": "r²SCAN", "program": "dft", "known_error": "On alloys and other crystals with few anions or none in our tests, it missed measured formation enthalpies by 0.05 eV per atom and volumes by 1.5% on average. Its competing phases and elements may have used any of our builds. Put on one zero, their energies agreed within 0.13 meV per atom in nine of ten, but about one magnetic run in fifty ended in another state."}, "notes": ["DFT took every step of the relaxation. No distortion of lower symmetry was looked for, except any that an order of spins or orbitals brings, so the crystal may be unstable against one.", "The hull is built from a list of measured and predicted phases of these elements, in the same method. Most of those were relaxed by a learned potential and then loosely by DFT, which in a few left the potential's cell as it was.", "In our tests the cohesive energies of 22 transition metals missed by 0.4 eV per atom on average, and a compound carries its elements' errors in proportion.", "The states at the Fermi level are averaged over about 0.1 eV.", "A label such as Y1 counts that element's sites, in the structure's order.", "The formation energy is relative to hcp Y (ferromagnetic in r²SCAN, unlike the real metal; the moments lower that metal by about 40 meV per Y atom), fcc Pd (ferromagnetic in r²SCAN, unlike the real metal; the moments lower that metal by about 10 meV per Pd atom) and α-Ga.", "Our list of phases has no other structure of this formula, so none was compared."], "values": {"formation_energy_eV_per_atom": -0.712, "energy_above_hull_meV_per_atom": 0, "cohesive_energy_eV_per_atom": 4.01, "band_gap_eV": 0.0, "states_at_fermi_level_per_eV_per_atom": 0.19, "unenhanced_sommerfeld_coefficient_mJ_per_K2_per_mol_of_atoms": 0.46, "density_g_per_cm3": 7.31, "volume_Å3_per_atom": 17.97, "magnetic_order": "none", "dimensions_of_bonding": 3, "is_polar": false, "nearest_neighbours_Å": {"Ga–Ga": 2.51, "Pd–Ga": 2.58, "Y–Ga": 3.06, "Y–Pd": 3.06}, "neighbours": {"Y1": "12 Ga (8 at 3.16 and 4 at 3.17 Å)", "Y2": "2 Pd at 3.06 Å and 14 Ga at 3.06 to 3.52 Å", "Pd": "8 Ga (2 at 2.58, 4 at 2.74 and 2 at 2.80 Å) and 2 Y at 3.06 Å", "Ga1": "4 Ga at 2.70 Å, 4 Pd at 2.80 Å and 4 Y at 3.24 Å [cuboctahedron]", "Ga2": "4 Ga (2 at 2.56, 1 at 2.69 and 1 at 2.70 Å), 2 Pd at 2.74 Å and 4 Y (2 at 3.06, 1 at 3.17 and 1 at 3.38 Å)", "Ga3": "4 Ga (1 at 2.51, 2 at 2.56 and 1 at 2.69 Å), 1 Pd at 2.58 Å and 5 Y (2 at 3.07, 2 at 3.16 and 1 at 3.52 Å)"}, "shortest_distances_of_other_pairs_Å": {"Pd–Pd": 3.64, "Y–Y": 3.8}, "lowest_mixture_of_other_formulas": [{"formula": "Y6Pd5Ga17", "space_group": "C2/m", "share_of_atoms": 0.56, "formation_energy_eV_per_atom": -0.747, "structure_is_from": "the Materials Project"}, {"formula": "Y4Pd3Ga16", "space_group": "P4/mmm", "share_of_atoms": 0.329, "formation_energy_eV_per_atom": -0.608, "structure_is_from": "Alexandria"}, {"formula": "YGa2", "space_group": "P6/mmm", "share_of_atoms": 0.111, "formation_energy_eV_per_atom": -0.773, "structure_is_from": "the Materials Project"}], "energy_above_that_mixture_meV_per_atom": -7}, "structure": {"cell": {"a": 4.244, "b": 9.478, "c": 12.505}, "sites": [["Y", "2a", 0, 0, 0], ["Y", "4i", 0, 0, 0.3038], ["Pd", "4h", 0, 0.1922, 0.5], ["Ga", "2d", 0.5, 0, 0.5], ["Ga", "8l", 0, 0.2806, 0.1373], ["Ga", "8l", 0, 0.3674, 0.3425]], "relaxed_in": "r²SCAN", "before_relaxation": {"source": "a calculated one, made by putting other elements into a structure from the Materials Project or the Crystallography Open Database and relaxing it with the learned potential PET-OMat", "space_group": "Immm", "cell": {"a": 4.311, "b": 9.495, "c": 12.632}, "sites": [["Y", "2a", 0, 0, 0], ["Y", "4i", 0, 0, 0.3023], ["Pd", "4h", 0, 0.1891, 0.5], ["Ga", "2d", 0.5, 0, 0.5], ["Ga", "8l", 0, 0.2812, 0.1375], ["Ga", "8l", 0, 0.3673, 0.343]]}}, "notes_on_the_results": {"notes": ["No lower state came from starting with parallel spins.", "Its electrons could fill whole bands, but these overlap the next by at least 0.87 eV."]}, "run_times": {"relaxation_and_ground_state": ["The learned potential PET-MAD, first guess at the structure, which DFT may not use (14 atoms): 11 s on 4 vCPUs (AMD EPYC).", "r²SCAN single point, 13 runs (14 atoms): from 15 s (40 k-points, spin-polarised) to 40 s (135 k-points, spin-polarised, light settings) on 4 vCPUs (AMD EPYC), summing to 4.8 min.", "r²SCAN single point, 6 runs: from 9 s (14 atoms, 375 k-points) to 33 s (28 atoms, 90 k-points, spin-polarised, light settings) on 16 vCPUs (AMD EPYC), summing to 2.1 min.", "r²SCAN relaxation, 4 runs (14 atoms): from 9 s (81 k-points, 5 steps) to 24 s (375 k-points, 7 steps) on 16 vCPUs (AMD EPYC), summing to 58 s.", "r²SCAN single point with band energies (14 atoms, 288 k-points, bands at 166 k-points): 19 s on 16 vCPUs (AMD EPYC).", "Together these used 74 vCPU-minutes."]}}